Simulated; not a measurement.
{"formula": "RaCoF4", "space_group": "P2_1", "property": "magnetic ordering temperature, exchange couplings and magnons", "method": {"name": "r²SCAN+U (U = 2.3 eV on Co) fit to collinear orders' energies, with a classical Monte Carlo", "program": "The DFT code and UppASD 6.0.2", "known_error": "On oxides and fluorides with a U it was mostly too low, and came within a quarter of the measured ordering temperature for 7 of 9 in our first test but only 1 of 11 in a second, where it gave 0.1 to 2 times the measured one, and it was far too high for a ferromagnetic iodide."}, "notes": ["These values belong to the calculated collinear order, which may well not be the real one, and another order would have others.", "The couplings are from the energies of collinear orders, with the relaxed crystal held. 14 runs were made, in cells of up to 48 atoms. The k-meshes have 12 to 24 points.", "The model leaves out anisotropy, which can hold a collinear order against a small gain.", "The Curie–Weiss temperature is much rougher than an ordering temperature, and can have the wrong sign where couplings compete.", "A coupling's neighbours are the number of such pairs that an atom of its first site has, on average.", "With the same couplings, quantum spins S would have mean-field and Curie–Weiss temperatures (S + 1)/S times as large as these classical ones.", "With a U the couplings and magnons may still be too strong. Classical spins order too low, which can hide that in the temperature.", "The values leave out spin–orbit coupling.", "The remaining notes are on the crystal's structure and ground state.", "Nearly all the compounds of Ra from which the hull is built are copies of like elements' compounds, so a missing competing phase is likelier than usual.", "In our tests on five chlorides and bromides, the gap in r²SCAN with a U was up to 1.5 eV too narrow. We have tested no fluoride, whose gap may be several eV too narrow.", "r²SCAN+U can choose the wrong magnetic order, or give one to a crystal that really has none.", "With a U, an order of the d orbitals can distort a crystal far more than it really does."], "caution": "Some of these results are doubtful; see the notes after them.", "values": {"neel_temperature_K": 35, "mean_field_temperature_K": 85, "curie_weiss_temperature_K": -88, "model_keeps_the_order": false, "magnon_bandwidth_meV": null, "mean_spins_with_what_they_induce_μB": {"Co": 3.0}, "chief_couplings": [{"pair": "Co–Co", "distance_Å": 3.98, "neighbours": 2, "spins": "opposed", "J_meV": -5.58}, {"pair": "Co–Co", "distance_Å": 4.3, "neighbours": 2, "spins": "opposed", "J_meV": -5.6}, {"pair": "Co–Co", "distance_Å": 5.86, "neighbours": 2, "spins": "parallel", "J_meV": -0.1}, {"pair": "Co–Co", "distance_Å": 5.86, "neighbours": 2, "spins": "parallel", "J_meV": -0.07}, {"pair": "Co–Co", "distance_Å": 5.89, "neighbours": 2, "spins": "opposed", "J_meV": 0.02}, {"pair": "Co–Co", "distance_Å": 5.93, "neighbours": 2, "spins": "parallel", "J_meV": 0.01}, {"pair": "Co–Co", "distance_Å": 5.95, "neighbours": 2, "spins": "parallel", "J_meV": -0.07}]}, "structure": {"cell": {"a": 4.298, "b": 5.945, "c": 7.575, "beta": 106.16}, "sites": [["Ra", "2a", 0.1394, 0, 0.2811], ["Co", "2a", 0.4118, 0.0271, 0.8184], ["F", "2a", 0.0784, 0.5298, 0.1561], ["F", "2a", 0.3016, 0.2382, 0.6063], ["F", "2a", 0.3266, 0.7652, 0.6512], ["F", "2a", 0.4816, 0.3259, 0.9597]], "relaxed_in": "r²SCAN+U (U = 2.3 eV on Co)", "starting_structure": "a guess, made by putting other elements into another crystal's structure, with its cell estimated from like compounds, by learned potentials and a fit to DFT's volumes"}, "ground_state": {"method": "r²SCAN+U", "program": "dft", "energy_above_hull_meV_per_atom": 0, "magnetic_order": "antiferromagnetic"}, "notes_on_the_results": {"notes": ["They are fitted to E = −Σ J e·e over pairs of unit vectors, so a positive J favours parallel spins. There are 7 couplings, out to 5.9 Å, which take in those of longer bonds. The fit misses the energies by 0.00 meV per spin, where those energies span 22 meV per spin.", "All of one atom's couplings add up to: Co +21.9 meV. In such a sum each counts as positive where it favours this order. In the model, parallel spins lie 22 meV per spin above this order, with the structure held.", "Cooled in UppASD, the model ends in another collinear order, 0.01 meV per spin below this order. That gain is 0.1% of the cooled state's energy. In that state the Co–Co pairs at 5.89 Å that are opposed in this order have a mean cosine of +1.00, and the Co–Co pairs at 5.93 Å that are parallel in this order have a mean cosine of −1.00.", "In a classical Monte Carlo (UppASD) the cooled state orders at 35 K, against 85 K in mean field. That state isn't the collinear order that was calculated, but is nearly level with it and has no net moment either, so its temperatures are taken for the crystal's. In one direction its order has next to no stiffness, since its layers or chains are hardly coupled or since couplings cancel, and a lone layer or chain of such spins never quite orders. So the Monte Carlo's figure is only an estimate: the temperature at which the order spreads across the finite sample that was simulated, or across one of its layers. Whether and where the real crystal orders would depend on its anisotropy and on quantum fluctuations, which are left out.", "The remaining notes are on the crystal's structure and ground state.", "The crystal's structure is within 0.1 Å of space group Cmc2_1.", "The crystal's relaxation began in space group Cmc2_1 with 12 atoms in the primitive cell, and didn't keep that symmetry."]}, "run_times": {"this_property": ["r²SCAN+U single point, 3 runs (24 atoms, 24 k-points, spin-polarised): 2.5 to 7.9 min each on 4 vCPUs (Intel Xeon), summing to 14 min.", "r²SCAN+U single point, 11 runs (spin-polarised): from 56 s (48 atoms, 12 k-points) to 5.3 min (48 atoms, 18 k-points) on 16 vCPUs (Intel Xeon), summing to 31 min.", "UppASD, classical Heisenberg Monte Carlo temperature scan with the model's ground state and spin waves (4 spins and 28 couplings per cell, supercells of some thousands of spins): 1.9 min on 16 vCPUs (AMD EPYC).", "Together these used 9.7 vCPU-hours."]}}